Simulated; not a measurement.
{"formula": "LiYF4", "space_group": "I4_1/a", "property": "the elastic constants, and the bulk, shear and Young's moduli", "method": {"name": "small strains, starting from the crystal as relaxed in r²SCAN+D3", "program": "our DFT code", "run_in": "r²SCAN+D3", "as_run": ["Our DFT code strained the relaxed crystal, in r²SCAN+D3."], "in_general": "The cell is strained slightly along each independent direction, its atoms are relaxed, and the elastic constants are read from the stresses, in the ground state's own method and magnetic order. The moduli are Hill's means for a dense polycrystal at 0 K. They say how a perfect crystal gives at first, and nothing of when it yields or breaks. Our DFT code, VASP or ABINIT gives the forces and stresses, and our own scripts fit the constants to them. Outside our DFT code they also relax the atoms, and they correct VASP's stress for its cutoff."}, "notes": ["Our DFT code strained the relaxed crystal, in r²SCAN+D3."], "values": {"bulk_modulus_in_GPa": 90, "shear_modulus_in_GPa": 33, "Young's_modulus_in_GPa": 89}, "structure": {"origin_choice": 2, "cell": {"a": 5.136, "c": 10.706}, "sites": [["Li", "4a", 0, 0.25, 0.125], ["Y", "4b", 0, 0.25, 0.625], ["F", "16f", 0.1635, 0.0295, 0.7939]], "relaxed_in": "r²SCAN+D3", "starting_structure": "a measured one from the Crystallography Open Database"}, "notes_on_the_results": {"notes": ["Elastic constants in GPa (atoms relaxed under strains of about 1%, x along a and y in the plane of a and b): C₁₁ = 129, C₁₂ = 59.5, C₁₃ = 67.0, C₃₃ = 175, C₄₄ = 41.1, C₆₆ = 22.8, C₁₆ = 13.7.", "A polycrystal, by Hill's mean: bulk modulus 89.9 GPa, shear modulus 33.4 GPa, Young's modulus 89.3 GPa, Poisson's ratio 0.33."]}, "run_times": {"this_calculation": ["Our DFT code, r²SCAN+D3 relaxation in a fixed cell for the elastic constants, 4 runs (12 atoms, 128 k-points): from 18 s to 28 s (both of those: 5 steps) on 16 vCPUs (AMD EPYC), summing to 95 s.", "Our DFT code, r²SCAN+D3 relaxation in a fixed cell for the elastic constants (12 atoms, 128 k-points, 1 step): 9 s on 4 vCPUs (AMD EPYC).", "Together these used 26 vCPU-minutes."]}}